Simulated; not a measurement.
{"formula": "FeCoSi2", "space_group": "P2_1", "property": "magnetic moments under pressure", "method": {"name": "r²SCAN, from cells of slightly less and more volume with the shape and atoms relaxed, at 0 K", "program": "dft", "known_error": "In our tests of r²SCAN on three strongly magnetic metals, the net moment's fall with pressure was within 12% of the measured one in two of them, but three times too small in YFe₂, and in 29 crystals whose d ln m/d ln V was 1 or more, another meta-GGA found no magnetic order in half, and typically differed by a factor of two in the rest."}, "notes": ["The remaining notes are on the crystal's structure and ground state.", "r²SCAN can give a metal moments that are too large, or that the real one lacks, and can choose the wrong order."], "structure": {"cell": {"a": 4.407, "b": 4.405, "c": 4.409, "beta": 90.22}, "sites": [["Fe", "2a", 0.1415, 0, 0.3872], ["Co", "2a", 0.3626, 0.2793, 0.8924], ["Si", "2a", 0.1563, 0.7995, 0.9045], ["Si", "2a", 0.3416, 0.4836, 0.4113]], "relaxed_in": "r²SCAN", "starting_structure": "a calculated one from the Materials Project"}, "values": {"log_moment_slope_with_log_volume": 1.17, "hydrostatic_bulk_modulus_GPa": 233}, "ground_state": {"method": "r²SCAN", "program": "dft", "energy_above_hull_meV_per_atom": 0, "magnetic_order": "ferromagnetic"}, "notes_on_the_results": {"notes": ["With 2% less and more volume (steps of 0.02 in ln V), and the shape and atoms relaxed, in the same magnetic order, the pressure changes by +4.89 and −4.41 GPa, which is a bulk modulus of 233 GPa. Each 1% of volume changes a by 0.34%, b by 0.33% and c by 0.34%, and the angles too.", "The integral of the spin density's size, which is 0.37 μB per atom, changes by −2.19% when squeezed and by +2.51% when stretched, so d ln m/d ln V is 1.17. The net moment changes by −0.008 and +0.011 μB per formula unit."]}, "run_times": {"this_property": ["r²SCAN relaxation in a fixed cell, 7 runs (8 atoms, 1,008 k-points, spin-polarised): from 1.8 min (1 step) to 3.5 min (4 steps) on 16 vCPUs (AMD EPYC), summing to 18 min."]}}